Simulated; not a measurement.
{"formula": "K2MnBr4", "space_group": "P2_1/m", "property": "effective masses", "method": {"name": "r²SCAN+U+rVV10 without spin–orbit coupling or phonons, as the bare bands' conductivity masses, averaged over each edge's carriers at 300 K", "program": "The DFT code and BoltzTraP2 26.3.1"}, "notes": ["A carrier's mass is the harmonic mean over directions.", "The distance to the next band is the least at one k-point, among the states within 0.1 eV of the edge.", "The masses are averaged over magnetic domains.", "The moments are held in their order, which a real crystal may have lost at 300 K. Another order, even of nearly the same energy, can halve or double a heavy mass.", "These masses can depend strongly on the U, and with the same U two codes differed by a quarter in one of our tests. Real carriers in such a crystal may hop as small polarons, which are left out.", "The remaining notes are on the crystal's structure and ground state.", "In our tests on five chlorides and bromides, the gap in r²SCAN with a U was up to 1.5 eV too narrow.", "r²SCAN+U+rVV10 can choose the wrong magnetic order, or give one to a crystal that really has none."], "caution": "Some of these results are doubtful; see the notes after them.", "structure": {"cell": {"a": 7.398, "b": 7.396, "c": 8.925, "beta": 108.2}, "sites": [["K", "2e", 0.2182, 0.25, 0.0554], ["K", "2e", 0.2577, 0.25, 0.5639], ["Mn", "2e", 0.7687, 0.25, 0.1978], ["Br", "2e", 0.5761, 0.25, 0.3819], ["Br", "2e", 0.5804, 0.25, 0.9115], ["Br", "4f", -0.0025, 0.4937, 0.7415]], "relaxed_in": "r²SCAN+U+rVV10 (U = 1.7 eV on Mn)", "starting_structure": "a calculated one, made by putting other elements into a structure from the Materials Project or the Crystallography Open Database and relaxing it with the learned potential PET-OMat"}, "values": {"electron_mass_mₑ": 0.47, "electron_masses_by_direction_mₑ": {"at 15° from [101]": 0.45, "at 3° from [10−1]": 0.47, "along b": 0.49}, "electron_density_of_states_mass_mₑ": 0.45, "effective_density_of_conduction_states_at_300_K_per_cm3": 7.5e+18, "distance_to_the_next_conduction_band_of_its_spin_eV": 0.23, "hole_mass_mₑ": 3.6, "hole_masses_by_direction_mₑ": {"along b": 1.3, "normal to the bc plane": 19, "along c": 22}, "hole_density_of_states_mass_mₑ": 5.2, "effective_density_of_valence_states_at_300_K_per_cm3": 2.9e+20, "distance_to_the_next_valence_band_of_its_spin_eV": 0.0}, "ground_state": {"method": "r²SCAN+U+rVV10", "program": "dft", "energy_above_hull_meV_per_atom": 34, "magnetic_order": "antiferromagnetic"}, "notes_on_the_results": {"notes": ["The magnetic cell is twice as large as the crystal's primitive cell. That folds the bands, so the next band can be the same one, brought from another wavevector."], "on_the_method": {"known_error": "We have no test on magnets or on bands as narrow as its holes', whose masses depend strongly on the functional and the U, and whose real carriers often hop as small polarons."}}, "run_times": {"this_property": ["r²SCAN+U+rVV10 single point with band energies, 8 runs (28 atoms, 45 k-points, spin-polarised): from 67 s (bands at 7 k-points) to 5.0 min (bands at 241 k-points) on 16 vCPUs, summing to 23 min.", "BoltzTraP2, band interpolation and Boltzmann transport (28 atoms, 30 bands, 516 irreducible k-points): 18 s on 4 vCPUs (AMD EPYC).", "Together these used 6.2 vCPU-hours."]}}